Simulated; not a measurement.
{"formula": "KH3Se2O8", "space_group": "P2_1/c", "property": "point defect", "of": {"defect": "interstitial K"}, "method": {"name": "r²SCAN supercell at one k-point, searched from several starting structures in PBEsol, corrected for its size, and set against HSE06's band edges", "program": "VASP 6.6.1, with our DFT code for the band edges and the permittivity, and pydefect 0.10.1 for the correction"}, "notes": ["Charges from +1 to −1 were calculated, in a supercell of 112 atoms whose images lie 9.4 Å apart. There, at one mean-value k-point, away from Γ, VASP relaxed six defect structures with PBEsol, and then, with r²SCAN, the best at each charge that the defect held. A relaxation stops, often at its first step in the second functional, once it is predicted to gain under 4 meV more in the first or 8 meV in the second, and that gain is counted. One that runs out of steps may have up to 50 meV left. The size correction (after Kumagai and Oba) uses a static permittivity of 4.6 to 5.8 by axis.", "Only its likeliest places were calculated, so a lower one may have been missed. Only the nearest neighbours are listed, so longer bonds may be left out.", "The remaining notes are on the crystal's structure and ground state.", "The gap in r²SCAN is typically 20 to 30% too narrow, by our tests."], "caution": "Some of these results are doubtful; see the notes after them.", "structure": {"cell": {"a": 7.87, "b": 11.998, "c": 8.688, "beta": 111.07}, "sites": [["K", "4e", 0.1343, 0.2473, 0.0471], ["H", "4e", 0.2288, 0.5744, 0.4996], ["H", "4e", 0.2602, 0.6254, 0.8465], ["H", "4e", 0.3504, 0.571, 0.2029], ["Se", "4e", 0.0564, 0.4996, 0.2549], ["Se", "4e", 0.4315, 0.7163, 0.0763], ["O", "4e", 0.0485, 0.62, 0.7645], ["O", "4e", 0.0697, 0.1095, 0.278], ["O", "4e", 0.192, 0.0041, 0.649], ["O", "4e", 0.1933, 0.4964, 0.4625], ["O", "4e", 0.2497, 0.7098, 0.5442], ["O", "4e", 0.3782, 0.2206, 0.8802], ["O", "4e", 0.3975, 0.6345, 0.9066], ["O", "4e", 0.46, 0.626, 0.2347]], "relaxed_in": "r²SCAN", "starting_structure": "a measured one from the Crystallography Open Database"}, "values": {"stable_charges": null, "transition_levels": null, "formation_energy_with_fermi_level_at_valence_band_top_eV": null, "formation_energy_with_fermi_level_in_mid_gap_eV": null}, "ground_state": {"method": "r²SCAN", "program": "our DFT code", "energy_above_hull_meV_per_atom": 2, "magnetic_order": "none"}, "notes_on_the_results": {"notes": ["The band edges are HSE06's, by our DFT code, 5.8 eV apart. Aligned by the mean electrostatic potential, HSE06's valence-band top lies 0.84 eV below r²SCAN's, and its conduction-band bottom 0.51 eV above r²SCAN's, whose gap is 4.48 eV with the supercell's settings. Unless it is said below, a deep level stays put while those edges move, so its depth changes by that edge's shift.", "The defect's levels aren't settled, since at a charge of −1 a run didn't finish or didn't settle.", "The study goes on without counting those runs of the defect, so none of the numbers below is settled. That leaves no calculated state at a charge of −1, though one there may be stable. It may lie far lower, so any formation energy below may be far too high, and any charge beyond those that were calculated is a guess. As the Fermi level rises through the gap, the defect's charge goes from +1 to 0. (+1/0) lies 2.96 eV above the valence-band top and 2.87 eV below the conduction-band bottom: its electron traps itself on and around one O (one with 1 H, 2 K and 1 Se neighbours). That comes from the closed shell's own orbital, counted from the band edge, which avoids the self-interaction that spreads such a carrier. This level moves with that edge, so HSE06's shift is no part of its depth. In our tests an electron that spreads this far over its neighbours came out up to 1 eV deeper than in HSE06, where that charge often wasn't stable.", "At a charge of +1, it has 8 O at 2.69 to 3.15 Å and 4 H at 2.75 to 2.79 Å. At a charge of 0 the defect has the trapped electron. 28% of its orbital is on one O, with 24% on one Se and 39% in all on two more O nearby. The first O's bond to H, of 1.02 Å, shortens by 0.04 Å, its bond to Se, of 1.75 Å, lengthens by 0.23 Å, and its 2 bonds to K, of 2.69 to 3.35 Å, change by between −0.49 and +0.02 Å. The O moves 0.36 Å relative to those neighbours. Two other bonds of 1.03 to 1.06 Å, each between one H and one O, lengthen by between 0.21 and 0.50 Å.", "Formation energy, not settled: 1.55 eV with the Fermi level in mid-gap (−1.37 eV at the valence-band top and 1.59 eV at the conduction-band bottom), with a chemical potential, counted from the element at 0 K, of −4.63 eV for K, in equilibrium with solid SeO₂ from the Materials Project, solid (H₃O)HSeO₄ from the Materials Project and solid KHSeO₄ from the Materials Project. By these energies the crystal can't form from H₂ and O₂ at 1000 K and 1 bar (−0.71 eV for H and −1.10 eV for O), so the growth that needs the least of those gases is taken, whether or not it is the best. Where the energy is below zero, the defect would form until it had moved the Fermi level.", "At a charge of 0 the defect can capture a hole from the valence-band top, which frees 2.96 eV. Its luminescence isn't settled, since its levels aren't, so these numbers are only for information. The atoms then move, by 4.6 amu^½ Å in mass-weighted distance, and give 2.39 eV to phonons, so the emission peaks at 0.57 eV. Of that relaxation, 0.39 eV is the correction for the cell's size, mostly for the ions' polarisation beyond it. The motion and its forces are only those within the cell. By the forces that set off that motion, the phonons' mean energy is 73 meV, and so the Huang–Rhys factor is 33. That makes the band 0.98 eV wide at half its height in the cold, and 1.04 eV at 300 K. The two states' parabolas cross 0.03 eV up, which is the classical barrier to capture without light. Any error in HSE06's gap passes into these energies.", "At a charge of −1 at least one starting structure didn't settle, or rearranged the whole cell, and is left out."], "on_the_method": {"known_error": "This sort of defect wasn't checked systematically, but donors' levels deeper than 0.1 eV were 0.4 eV from measured ones on average, and anion vacancies' 0.6 eV; formation energies were 0.5 eV off for Schottky and Frenkel pairs, nearly all in halides, and a like calculation of neutral oxygen vacancies was 0.8 eV off."}}, "run_times": {"this_property": ["Our DFT code, r²SCAN single point (56 atoms, 12 k-points): 16 s on 16 vCPUs (Intel Xeon).", "Our DFT code, HSE06 single point with band energies (56 atoms, 8 k-points, bands at 1 k-point): 4.1 min on 32 vCPUs (Intel Xeon).", "Our DFT code, r²SCAN single point with band energies (56 atoms, 24 k-points, bands at 4 k-points): 23 s on 16 vCPUs (Intel Xeon).", "Our DFT code, r²SCAN DFPT Γ-point phonons, permittivity and Born charges with their ground state (56 atoms, 12 k-points, further k-points of its own for the field's response): 4.4 min on 16 vCPUs (Intel Xeon).", "pydefect, finite-size charge corrections, 13 runs: 2 to 11 s each on 4 vCPUs, summing to 53 s.", "Its runs, timed or not, include those on the perfect crystal, and any on an element, but not those behind its hull of competing phases."]}}